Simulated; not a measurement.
{"title": "A matched pair for the selective deposition of Si₃N₄: SiH₃(NSi₂H₆), with aniline as the inhibitor, on TiN(100) and on Si₃N₄", "precursor": "SiH₃(NSi₂H₆) [trisilylamine]", "inhibitor": "aniline", "series": ["Selective deposition: each precursor, after aniline, on two surfaces. The first is bare TiN(100), and the second is amorphous Si₃N₄ with 4.3 NH₂ and 4.3 NH per nm²"], "method": "Plane-wave PAW DFT, on periodic slabs. Learned potentials quenched any glass and proposed the poses and paths, and r²SCAN+rVV10 refined the lowest, so it gives the structures, bond lengths and charges. The other functionals' energies are single points on those structures, with hybrids only where the slab has a gap. A lower pose or path may exist, and only a few sorts of first reaction were searched. On a layer those were up to three sorts at what is left of the surface, and one attack on the inhibitor.", "known_errors": "Such calculations failed our test of whether they predict a measured selectivity. A kinetic rule, which we fixed beforehand, turned their energies into a call of growth on one surface, on the other, or with no selectivity. It was right for 22 of 50 published cases (44%), where always saying “no selectivity” is right for 25. Of the 25 selective cases it got 6 and had 3 backwards, and it called 9 of the other 25 selective. Where all the functionals agreed it was right for 19 of 38. On 24 further cases it got 11, as does that same guess. This tests the slabs, the energies and that rule together, and says nothing of any one energy's accuracy. The simpler comparisons of rates that are given here weren't tested themselves, and neither they nor the methods' agreement should be read as a forecast of whether or where a film grows. Each surface is one small, ideal patch, which is taken to stay as it is. A rate is that of the most reactive site that was found, however scarce, so a face with few such sites can seem as reactive as one with many. Steps, grain boundaries, dirt, later reactions, the precursor's decomposition in the gas and the growth of nuclei are left out, so a ratio of first steps' rates isn't a film's selectivity. This method's transition states missed our check against measurements: r²SCAN+rVV10 put 18 of 19, mostly of small molecules on silicon and metals, lower against the gas than experiments do, and was off by 0.38 eV on average (76% of their mean size, or 3.7 decades in a rate at 250 °C), and rev-vdW-DF2 by 0.30 eV (59%). A second check judged r²SCAN+rVV10's mean errors by pass marks that we fixed beforehand. Its measurements are mostly of small molecules, and its desorptions mostly of weakly bound ones, near 200 K. The 55 free-energy barriers to desorption from metals were 22% off, mostly too high, which passes, but is no better than guessing one value for all (rev-vdW-DF2 was 30% off, mostly too low, and misses). Without Au and Ag r²SCAN+rVV10's error is 32%, which would miss. The 31 on bare oxides and graphite were 18% off, which passes (rev-vdW-DF2 was 29% off, and misses). The 20 prefactors of desorption were 1.5 decades off, mostly too high, which only just passes, but is no better than guessing one value for all. The 16 free-energy barriers to a first reaction on metals were 26% off, mostly too low, which misses (rev-vdW-DF2 was 26% off, mostly too low, and misses). The 14 free-energy barriers to a layer's decomposition on metals were 51% off, mostly too high, which misses, and is no better than guessing one value for all (rev-vdW-DF2 was 50% off, and misses). The worst was four times too high, in a perfect layer that left its fragments no free site, and 3 more layers gave no value. The 10 chances that a precursor reacts at a collision were 4.2 decades off, too high in 8, which misses, and is no better than guessing one value for all (rev-vdW-DF2 was 4.0 decades off, too high in 8, and misses). About half of those references are our estimates from the dose that saturates a face, whereas the calculation is for its best site. The 12 chances that H₂ or CH₄ reacts at a collision with a metal were 1.6 decades off, too high in 12, which passes (rev-vdW-DF2 was 1.0 decades off, too high in 10, and passes). The 43 full layers' densities were 27% off, which misses. On metals the outcome was right for 42 of 43 molecules that react on heating, and 18 of 27 that leave whole, which misses. Another 5 of its slowest cases hadn't ended. No rate was checked for a precursor of Mo, Ru or Hf, on a native oxide, or for any precursor on a layer. The Si₃N₄ slab isn't in its lowest form. The values here count from the slab as it was prepared, unless they say otherwise.", "definitions": "Energies are electronic ones, in eV, with no zero-point term. A binding energy, a top and a reaction energy count from the surface and the molecule apart, and are negative where they lie lower. A reaction's top is its highest saddle, or what stands in for one, and its products may lie higher still. Its barrier is that top above the whole molecule's bound state, as it's given. No barrier was searched between that state and the gas or a path's start, so the desorption barrier is taken as the binding's size. A reaction's values are those of the site where its path was followed, and its product may lie lower at another. A table of the fastest reaction's rates takes each method's own fastest at each temperature. But on a layer each reaction's way in from the gas was followed too, and gives the top where it's the harder step. A star marks what is bound to the surface, and ·H a molecule or ligand that has taken up a hydrogen.", "rates": {"about": "Rates are by transition-state theory, from each named method's energies on r²SCAN+rVV10's structures, with a value for each temperature. The spread is the range of the methods' logarithms. rev-vdW-DF2 and optB88-vdW are close kin, so their agreement shows little. Gases are ideal, with their translation, rigid rotation, symmetry number and spin. Calculated vibrations are r²SCAN+rVV10's harmonic ones, of the whole molecule and of the surface's light atoms that it engages. A small imaginary one counts as real, and any under 50 cm⁻¹ is raised to that. Vibrations from the clean face are r²SCAN+rVV10's harmonic ones for the same sort of state without the inhibitor, so they leave out any entropy that crowding takes. Estimated vibrations come from a rule of ours, which turns a gas's rigid motions into soft vibrations and is fitted to calculated ones, so their prefactors are only typical ones. On 919 calculated states, most of them outside that fit, it misses the free energy's thermal part by 12% on average (about 13-fold in a rate at 280 °C), and by far more with bulky ligands, so it's shifted to match a like calculated state where there is one. Every site is taken to cover 0.2 nm², to match the calculated one, to ignore its neighbours and to trap each molecule that strikes it while it's empty. Desorption follows from that by detailed balance. “At once” marks a constant over kT/h, about 10¹³ s⁻¹, where this theory fails and no spread is given. A reaction's rate is how fast an unreacted site is converted for good, if that were its only reaction. A product can fall back until its by-product leaves, or until a further step uses it up, which is assumed to take a second. Only the time that a site spends unreacted is counted, so a rate can exceed that step's. An H atom that splits off an arriving molecule on a metal is assumed not to return. The rate includes the wait for a molecule, so it can't exceed the collisions, and methods that all reach that limit may still differ on the barrier. Tunnelling, other conformers and a weakly bound molecule's free gliding are left out, so the spread isn't the whole error. These are single steps on an ideal face, and not rates of growth.", "celsius": [150, 250, 350], "pressures_Pa": {"precursor": 10, "inhibitor": 100}}, "surfaces": {"TiN(100)": {"is": "bare TiN(100)", "work_function_eV": {"r²SCAN+rVV10": 2.79}}, "Si₃N₄": {"is": "amorphous Si₃N₄ with 4.3 NH₂ and 4.3 NH per nm²", "note": "This is one patch of 1.2 nm² of one glass, whose sites differ from each other and from other patches'. Its top has tetrahedra that share an edge, which may be unusually reactive.", "slab's_band_edges_from_the_vacuum_eV": {"r²SCAN+rVV10": {"highest_filled": -4.53, "lowest_empty": -0.76}, "HSE06-D3(BJ)": {"highest_filled": -5.15, "lowest_empty": -0.75}}}}, "precursor_on_the_clean_surfaces": {"TiN(100)": {"cell": "1.16 nm², 104 atoms before the gas, 3×3 k-points and 510 eV", "whole_molecule": {"held_by": "1 bond between its Si and the face's N, 2 bonds between its H and the face's Ti and 1 bond between its N and the face's Ti", "shortest_distances_Å": {"its Si to the face's N": 1.75, "its H to the face's Ti": 1.98, "its N to the face's Ti": 2.41}, "its_most_stretched_bond": "Si–H, by 10%", "bader_charge_of_the_bound_molecule_e": 0.05, "binding_energy_eV": {"r²SCAN+rVV10": -1.9, "rev-vdW-DF2": -1.55, "optB88-vdW": -1.6, "spread": "0.35 eV (18%)"}, "vibrations": "calculated", "desorption": {"log10_prefactor_per_second_at_250_C": 20.7, "log10_rate_constant_per_second": {"r²SCAN+rVV10": [-1.2, 3.0, 5.8], "rev-vdW-DF2": [3.0, 6.4, 8.6], "optB88-vdW": [2.4, 5.9, 8.3], "spread": [4.2, 3.4, 2.8]}}}, "fastest_reaction_by_r²SCAN+rVV10_at_250_C": {"equation": "SiH₃(NSi₂H₆) → SiH₂(NSi₂H₆)* + H*", "doubts": ["Some of these results are doubtful; see the notes after them."], "sort": "scission of its Si–H bond", "lengths_at_its_top_Å": {"Si–H, parting": 3.23}, "bader_charge_of_the_gas's_atoms_at_its_end_e": -0.81, "reaction_energy_eV": {"r²SCAN+rVV10": -1.28, "rev-vdW-DF2": -0.83, "optB88-vdW": -0.92, "spread": "0.45 eV (35%)"}, "vibrations": "calculated", "log10_prefactor_per_second_at_250_C": 13.1, "notes_on_the_results": {"doubts": ["By r²SCAN+rVV10 at 250 °C its H could return within a second, so its rate holds only if that H is carried off."]}}, "other_reactions": [{"equation": "SiH₃(NSi₂H₆) → SiH₃* + NSi₂H₆*", "doubts": ["Some of these results are doubtful; see the notes after them."], "r²SCAN+rVV10": {"reaction_energy_eV": -1.86}, "notes_on_the_results": {"doubts": ["Its top is a constrained structure, and no saddle.", "At 250 °C its product mostly falls back."]}}]}, "Si₃N₄": {"cell": "1.16 nm², 105 atoms before the gas, 1×1 k-points and 510 eV", "whole_molecule": {"held_by": "no bond or hydrogen bond, going by distances", "shortest_distances_Å": {"its Si to the face's N": 2.56}, "its_most_stretched_bond": "Si–N, by 3%", "bader_charge_of_the_bound_molecule_e": -0.05, "binding_energy_eV": {"r²SCAN+rVV10": -0.69, "rev-vdW-DF2": -0.64, "optB88-vdW": -0.81, "HSE06-D3(BJ)": -0.91, "ωB97M-V": -0.79, "spread": "0.27 eV (39%)"}, "vibrations": "calculated", "desorption": {"log10_prefactor_per_second_at_250_C": 17.5, "log10_rate_constant_per_second": {"r²SCAN+rVV10": [10.5, 11.9, 12.8], "rev-vdW-DF2": [11.2, 12.4, "at once"], "optB88-vdW": [9.1, 10.7, 11.8], "HSE06-D3(BJ)": [7.9, 9.8, 11.0], "ωB97M-V": [9.4, 11.0, 12.0], "spread": [3.3, 2.6, null]}}}, "fastest_reaction_by_r²SCAN+rVV10_at_250_C": {"equation": "N–H* + SiH₃(NSi₂H₆) → N–SiH₂(NSi₂H₆)* + H₂", "doubts": ["Some of these results are doubtful; see the notes after them."], "sort": "exchange of its H with the face's N–H", "lengths_at_its_top_Å": {"N–H, parting": 1.02, "Si–H, parting": 1.5, "H–H, forming": 2.61, "Si–N, forming": 1.99}, "reaction_energy_with_the_by_product_in_the_gas_eV": {"r²SCAN+rVV10": -0.98, "rev-vdW-DF2": -0.9, "optB88-vdW": -1.07, "HSE06-D3(BJ)": -1.08, "ωB97M-V": -1.04, "spread": "0.18 eV (18%)"}, "desorption_barrier_of_the_by_product_eV": {"r²SCAN+rVV10": 0.08, "rev-vdW-DF2": 0.09, "optB88-vdW": 0.11, "HSE06-D3(BJ)": 0.11, "ωB97M-V": 0.1, "spread": "0.03 eV"}, "vibrations": "calculated and estimated", "log10_prefactor_per_second_at_250_C": 12.1, "notes_on_the_results": {"doubts": ["Another proposed path, which might be lower, came to nothing in DFT.", "Its top has no imaginary vibration among the atoms that were moved, so it's very flat, or needs more of the face to move."]}}, "other_reactions": [{"equation": "N–H* + SiH₃(NSi₂H₆) → N–SiH₃* + disilazane", "r²SCAN+rVV10": {"reaction_energy_with_the_by_product_in_the_gas_eV": -0.24}}]}}, "inhibitor_on_the_clean_surfaces": {"TiN(100)": {"cell": "1.16 nm², 104 atoms before the gas, 3×3 k-points and 510 eV", "whole_molecule": {"held_by": "1 bond between its N and the face's Ti", "shortest_distances_Å": {"its N to the face's Ti": 2.37}, "bader_charge_of_the_bound_molecule_e": -0.05, "binding_energy_eV": {"r²SCAN+rVV10": -1.35, "rev-vdW-DF2": -1.16, "optB88-vdW": -1.31, "spread": "0.19 eV (14%)"}, "vibrations": "calculated", "desorption": {"log10_prefactor_per_second_at_250_C": 17.6, "log10_rate_constant_per_second": {"r²SCAN+rVV10": [2.8, 5.7, 7.6], "rev-vdW-DF2": [5.0, 7.5, 9.1], "optB88-vdW": [3.2, 6.0, 7.9], "spread": [2.2, 1.8, 1.5]}}}, "fastest_reaction_by_r²SCAN+rVV10_at_250_C": {"equation": "aniline → NHPh* + H*, by N–H scission, with the H going to the face's N", "doubts": ["Some of these results are doubtful; see the notes after them."], "sort": "scission of its N–H bond at the face's N", "lengths_at_its_top_Å": {"N–H, parting": 1.37, "H–N, forming": 1.25}, "bader_charge_of_the_gas's_atoms_at_its_end_e": -0.31, "vibrations": "calculated and estimated", "log10_prefactor_per_second_at_250_C": 12.7, "notes_on_the_results": {"doubts": ["By r²SCAN+rVV10 at 250 °C its H could return within a second, so its rate holds only if that H is carried off."]}}, "other_reactions": [{"equation": "aniline → C₆H₆N* + H*, by C–H scission, on the face's metal atoms", "doubts": ["Some of these results are doubtful; see the notes after them."], "notes_on_the_results": {"doubts": ["Its reaction energy is that of a lower form of the product, to which no way was calculated."]}}, {"equation": "aniline → C₆H₆N* + H*, by C–H scission, with the H going to the face's N", "notes_on_the_results": {"doubts": ["At 250 °C its product mostly falls back."]}}]}, "Si₃N₄": {"cell": "1.16 nm², 105 atoms before the gas, 1×1 k-points and 510 eV", "whole_molecule": {"held_by": "1 hydrogen bond between its H and the face's N", "shortest_distances_Å": {"its H to the face's N": 2.11}, "bader_charge_of_the_bound_molecule_e": -0.02, "binding_energy_eV": {"r²SCAN+rVV10": -0.89, "rev-vdW-DF2": -0.82, "optB88-vdW": -0.97, "HSE06-D3(BJ)": -0.98, "ωB97M-V": -0.91, "spread": "0.16 eV (18%)"}, "vibrations": "calculated", "desorption": {"log10_prefactor_per_second_at_250_C": 17.1, "log10_rate_constant_per_second": {"r²SCAN+rVV10": [7.8, 9.6, 10.8], "rev-vdW-DF2": [8.7, 10.3, 11.4], "optB88-vdW": [6.8, 8.8, 10.1], "HSE06-D3(BJ)": [6.8, 8.8, 10.1], "ωB97M-V": [7.6, 9.4, 10.7], "spread": [1.9, 1.5, 1.3]}}}, "fastest_reaction_by_r²SCAN+rVV10_at_250_C": {"equation": "aniline → NHPh* + H*, by N–H scission, opening one of the face's Si–N bonds", "sort": "scission of its N–H bond", "lengths_at_its_top_Å": {"N–H, parting": 1.36, "N–Si, parting": 1.89, "H–N, forming": 1.26, "N–Si, forming": 2.05}, "bader_charge_of_the_gas's_atoms_at_its_end_e": -0.46, "vibrations": "calculated", "log10_prefactor_per_second_at_250_C": 11.9}, "other_reactions": [{"equation": "NH₂* + aniline → NHPh* + NH₃", "r²SCAN+rVV10": {"reaction_energy_with_the_by_product_in_the_gas_eV": -0.27}}]}}, "inhibitor_layers": {"TiN(100)": {"form": "a layer of C₆H₆N from aniline, held by N–Ti bonds (aniline → C₆H₆N* + ½ H₂)", "doubts": ["Some of these results are doubtful; see the notes after them."], "molecules_in_the_cell": 8, "height_Å": 6.5, "bonds_to_the_face": {"N–Ti": {"for_each_molecule": 1.0, "mean_Å": 1.97}}, "share_of_the_face_hidden_from_above": 0.92, "widest_opening_from_above_Å": 0.9, "widest_opening_with_one_missing_Å": 2.0, "energy_of_adding_the_first_eV": {"r²SCAN+rVV10": -1.27, "rev-vdW-DF2": -0.99, "optB88-vdW": -1.19, "spread": "0.28 eV (22%)"}, "notes_on_the_results": {"doubts": ["The program warned of the cell with 4 molecules (density in vacuum).", "The program warned of the cell with 5 molecules (density in vacuum).", "The program warned of the cell with 6 molecules (density in vacuum).", "The program warned of the cell with 7 molecules (density in vacuum).", "The program warned of the cell with 8 molecules (density in vacuum).", "The program warned of the cell with 9 molecules (density in vacuum).", "The program warned of the layer with a hole (density in vacuum)."]}}, "Si₃N₄": {"no_layer": "No layer was built, since by r²SCAN+rVV10 the whole molecule leaves within a second even at 100 °C, and no reaction that was found would leave a lasting product within an hour at 1 kPa and up to 400 °C."}}, "precursor_on_a_full_layer": {"TiN(100)": {"cell": "1.78 nm², with 264 atoms in the slab and its layer, 2×2 k-points and a cutoff of 510 eV", "not_searched": ["The products of scission of its Si–NSi₂H₆ bond didn't keep their bonds as DFT relaxed them."], "whole_molecule": {"held_by": "no bond or hydrogen bond, going by distances", "shortest_distances_Å": {"its Si to an inhibitor's H": 2.95}, "height_of_its_Si_above_the_undisturbed_layer's_highest_heavy_atom_Å": 3.2, "bader_charge_of_the_bound_molecule_e": 0.0, "binding_energy_eV": {"r²SCAN+rVV10": -0.34, "rev-vdW-DF2": -0.31, "optB88-vdW": -0.47, "spread": "0.16 eV (47%)"}, "vibrations": "estimated", "desorption": {"log10_rate_constant_per_second": {"r²SCAN+rVV10": ["at once", "at once", "at once"], "rev-vdW-DF2": ["at once", "at once", "at once"], "optB88-vdW": [11.8, 12.6, "at once"]}}}, "fastest_reaction_by_r²SCAN+rVV10_at_250_C": {"equation": "SiH₃(NSi₂H₆) → SiH₂(NSi₂H₆)* + H*", "doubts": ["Some of these results are doubtful; see the notes after them."], "sort": "scission of its Si–H bond", "lengths_at_its_top_Å": {"Si–H, parting": 2.88}, "reaction_energy_eV": {"r²SCAN+rVV10": 1.3, "rev-vdW-DF2": 1.55, "optB88-vdW": 1.48, "spread": "0.25 eV (19%)"}, "vibrations": "from the clean face and estimated", "log10_prefactor_per_second_at_250_C": 8.5, "notes_on_the_results": {"doubts": ["By r²SCAN+rVV10 at 250 °C its H could return within a second, so its rate holds only if that H is carried off."]}}}}, "precursor_on_a_layer_with_one_molecule_missing": {"TiN(100)": {"cell": "1.78 nm², with 251 atoms in the slab and its layer, 2×2 k-points and a cutoff of 510 eV", "not_searched": ["The products of scission of its Si–H bond didn't keep their bonds as DFT relaxed them."], "whole_molecule": {"held_by": "bonding of its Si to an inhibitor's N, bonding of its Si to the face's N and bonding of its H to the face's Ti", "shortest_distances_Å": {"its H to the face's Ti": 1.84, "its Si to the face's N": 2.01, "its Si to an inhibitor's N": 1.93}, "height_of_its_Si_above_the_undisturbed_layer's_highest_heavy_atom_Å": -3.7, "bader_charge_of_the_bound_molecule_e": 0.17, "binding_energy_eV": {"r²SCAN+rVV10": -1.21, "rev-vdW-DF2": -1.02, "optB88-vdW": -1.13, "spread": "0.19 eV (16%)"}, "vibrations": "estimated", "desorption": {"log10_prefactor_per_second_at_250_C": 20.0, "log10_rate_constant_per_second": {"r²SCAN+rVV10": [5.4, 8.2, 10.1], "rev-vdW-DF2": [7.8, 10.1, 11.7], "optB88-vdW": [6.4, 9.0, 10.8], "spread": [2.4, 1.9, 1.6]}}}, "other_reactions": [{"equation": "[C₆H₆N]* + SiH₃(NSi₂H₆) → NSi₂H₆* + [C₆H₆N]SiH₃*, where the inhibitor's group is in square brackets", "doubts": ["Some of these results are doubtful; see the notes after them."], "r²SCAN+rVV10": {"reaction_energy_eV": -0.18}, "notes_on_the_results": {"doubts": ["At 250 °C its product mostly falls back.", "Its saddle wasn't followed down to the reactants and the products."]}}]}}, "comparison": {"about": "These are calculated steps on ideal slabs, and no forecast of whether or where a film grows, even where the methods agree. A rule that we built on such steps called 22 of 50 published cases of selective deposition rightly (44%), where always saying “no selectivity” gets 25. What follows comes from the same states as the rates above. The precursor's uptake is how often an empty site gains it for at least a second. Where the bound molecule stays that long, every collision is assumed to count, less any that a calculated saddle before that state turns back. Otherwise it's the collisions times the chance of its likeliest reaction that leaves its central atom there. It has a range where a product can fall back or carry that atom off, or where the whole molecule, if it ignored its neighbours, would fill most sites but leaves within a second, as the further step that uses that state up takes a second or no time. Where r²SCAN+rVV10 has a by-product leave within that second, its calculated exit is the further step, and gives no range. By our own criterion the inhibitor stays where a lone molecule takes the layer's form within 100 s at 100 Pa, and then can't return to the gas within a second. A form that loses an H to a metal, or an acidic one to a bare metallic nitride's N or a metal's adsorbed O (whose hop to the metal is assumed), stays instead unless it's over 0.2 eV uphill in free energy, with that H adsorbed or gone as H₂ at 0.1 Pa, and always where we lack the H's energy. The layer is then taken to be complete, unless heat removes one of its molecules, or takes one over the top of a scission on a metal (other than a β hydrogen's), within a second, which may only thin it, and the precursor then has no rate. Nor has it where a form that wouldn't last crosses such a top, or loses one of two fragments other than H, sooner than it returns to the gas. Otherwise, where no form stays the surface is taken to be clean, though a few molecules may still break there, and where only another form does, whose layer wasn't calculated, the precursor has no rate. A layer is full by our own cut-off on what a further molecule gains, and a missing molecule's site is as it was before the inhibitor came. Further bonds, cross-links and reactions of a molecule's leftover ligands are left out, and only a few sorts of loss were searched. A form that has given off a by-product is assumed not to return, though on a hydroxylated oxide it might, by taking a neighbouring OH's proton.", "the_inhibitor's_fate": {"TiN(100)": {"note": "These leave out its decomposition, which has no calculated rate.", "r²SCAN+rVV10": ["stays unless it decomposes", "stays unless it decomposes", "stays unless it decomposes"], "rev-vdW-DF2": ["stays unless it decomposes", "stays unless it decomposes", "stays unless it decomposes"], "optB88-vdW": ["stays unless it decomposes", "stays unless it decomposes", "stays unless it decomposes"]}, "Si₃N₄": {"r²SCAN+rVV10": ["reacts too slowly to stay", "reacts too slowly to stay", "reacts too slowly to stay"], "rev-vdW-DF2": ["reacts too slowly to stay", "reacts too slowly to stay", "reacts too slowly to stay"], "optB88-vdW": ["reacts too slowly to stay", "reacts too slowly to stay", "reacts too slowly to stay"], "HSE06-D3(BJ)": ["reacts too slowly to stay", "reacts too slowly to stay", "reacts too slowly to stay"], "ωB97M-V": ["reacts too slowly to stay", "reacts too slowly to stay", "reacts too slowly to stay"]}}, "log10_of_the_precursor's_uptake_on_TiN(100)_over_that_on_Si₃N₄": {"without the inhibitor": {"r²SCAN+rVV10": [9.0, 8.3, 7.4], "rev-vdW-DF2": ["8.3 to 9.9", "6.3 to 9.0", "5.0 to 8.4"], "optB88-vdW": [7.7, "5.8 to 7.8", "4.6 to 7.4"], "spread": [2.2, 2.5, 2.8]}}, "at_250_C": {"the inhibitor": "By r²SCAN+rVV10, on TiN(100) the inhibitor stays unless it decomposes, and on Si₃N₄ it reacts too slowly to stay. On TiN(100) the layer's form lasts only if the H that it loses is carried off. On TiN(100) no rate is given for the layer's loss by heat or NH₃.", "without the inhibitor": "By r²SCAN+rVV10, on TiN(100) the precursor is taken up by reacting (SiH₃(NSi₂H₆) → SiH₂(NSi₂H₆)* + H*), at about 10^4 s⁻¹. On TiN(100) that holds only if the H that it loses doesn't return. On Si₃N₄ the precursor is taken up by reacting (N–H* + SiH₃(NSi₂H₆) → N–SiH₂(NSi₂H₆)* + H₂), at about 10^-4 s⁻¹. On Si₃N₄ that reaction may have an easier way than the one that is given, so the rate may be too low. Its calculated uptake is at least tenfold faster on TiN(100) by all 3 methods."}}, "run_times": {"about": "Measured hours of all the calculations that this pair draws on, most of which other records share. A card is a GPU.", "programs": ["dft", "dft", "PET-MAD-S 1.6.0", "simple-dftd3 1.7"], "r²SCAN+rVV10": {"core_hours": 957.18}, "rev-vdW-DF2": {"core_hours": 136.42}, "optB88-vdW": {"core_hours": 154.2}, "HSE06-D3(BJ)": {"core_hours": 14.03, "card_hours": 0.05}, "ωB97M-V": {"core_hours": 25.71, "card_hours": 0.08}, "searches, and other runs": {"core_hours": 693.65, "card_hours": 0.25}}}